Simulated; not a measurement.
{"formula": "Mg2In2Se5", "space_group": "P-3m1", "property": "point defect", "of": {"defect": "interstitial Se"}, "method": {"name": "HSE06 supercell at one k-point, with the atoms held where r²SCAN+rVV10 left them after a search in PBEsol, and corrected for its size", "program": "VASP 6.6.1, with our DFT code for the band gap and the permittivities, and pydefect 0.10.1 for the correction"}, "notes": ["Charges from +2 to −2 were calculated, in a supercell of 63 atoms whose images lie 10.6 Å apart. There, at one mean-value k-point, away from Γ, VASP relaxed 18 defect structures with PBEsol, and then, with r²SCAN+rVV10, the best at each charge that the defect held. A relaxation stops, often at its first step in the second functional, once it is predicted to gain under 4 meV more in the first or 8 meV in the second, and that gain is counted. One that runs out of steps may have up to 50 meV left. The size correction (after Kumagai and Oba) uses a static permittivity of 9.0 to 13.5 by axis.", "Only its likeliest places were calculated, so a lower one may have been missed. Only the nearest neighbours are listed, so longer bonds may be left out."], "caution": "The crystal's structure or ground state is in some doubt; see the notes after the results.", "structure": {"cell": {"a": 4.021, "c": 16.431}, "sites": [["Mg", "2d", "1/3", "2/3", 0.0957], ["In", "2d", "1/3", "2/3", 0.6714], ["Se", "1a", 0, 0, 0], ["Se", "2d", "1/3", "2/3", 0.404], ["Se", "2d", "1/3", "2/3", 0.8233]], "relaxed_in": "r²SCAN+rVV10", "starting_structure": "a calculated one, made by putting other elements into a structure from the Materials Project or the Crystallography Open Database and relaxing it with the learned potential PET-OMat"}, "values": {"host_band_gap_eV": 1.45, "stable_charges": [2, 0], "transition_levels": [{"charges": "+2/0", "above_valence_band_eV": 0.47, "below_conduction_band_eV": 0.98}]}, "ground_state": {"method": "r²SCAN+rVV10", "program": "our DFT code", "energy_above_hull_meV_per_atom": 11, "magnetic_order": "none"}, "notes_on_the_results": {"notes": ["VASP then ran HSE06 on three of the defect's structures and on the perfect cell, with the atoms held. Those are the states that were stable in r²SCAN or might become so, and the hybrid hasn't tested any other charge. The valence-band top is the perfect cell's highest level, moved by r²SCAN's step from its k-point to the true top, and the gap of 1.4 eV is HSE06's by our DFT code.", "As the Fermi level rises through the gap, the defect's charge goes from +2 to 0. (+2/0) lies 0.47 eV above the valence-band top and 0.98 eV below the conduction-band bottom. It takes more than one electron at once (negative U), and there the charge +1 lies 0.11 eV higher. No negative state was found to be stable in the gap.", "Counting from the valence-band top, the study from r²SCAN+rVV10's energies, in the same gap, has (+2/+1) at 0.43 eV; (+1/0) at 0.51 eV.", "At a charge of 0, it has 1 Se at 2.28 Å and 3 Mg at 2.56 to 2.61 Å, and one Se atom has moved 1.1 Å away from it. At a charge of +2, it has 2 Se at 2.40 to 2.47 Å and 1 Mg at 2.82 Å, and one Se atom has moved 1.2 Å away from it.", "The remaining notes are on the crystal's structure and ground state.", "At its size, the gap in r²SCAN+rVV10 is typically 20 to 40% too narrow, by our tests, and can be under half the real one."], "on_the_method": {"known_error": "This sort of defect wasn't checked systematically, but donors' levels deeper than 0.1 eV were 0.3 eV from measured ones on average, and anion vacancies' 0.5 eV."}}, "run_times": {"this_property": ["Our DFT code, r²SCAN single point, 2 runs (9 atoms): 5 s (72 k-points) and 7 s (225 k-points) on 4 vCPUs.", "Our DFT code, r²SCAN single point with band energies, 2 runs (9 atoms, 72 k-points): 6 s (bands at 4 k-points) and 10 s (bands at 59 k-points) on 4 vCPUs.", "Our DFT code, HSE06 single point (9 atoms, 98 k-points): 62 s on 16 vCPUs (Intel Xeon).", "Our DFT code, r²SCAN single point with band energies (9 atoms, 98 k-points, bands at 4 k-points): 7 s on 4 vCPUs (Intel Xeon 6975P-C).", "Our DFT code, r²SCAN DFPT Γ-point phonons, permittivity and Born charges with their ground state (9 atoms, 144 k-points, 288-point k-mesh for the density and further k-points of its own for the field's response): 3.3 min on 4 vCPUs (AMD EPYC 9R45).", "pydefect, finite-size charge corrections, 18 runs: 2 to 3 s each on 4 vCPUs, summing to 41 s.", "Its runs, timed or not, include those on the perfect crystal, and the semilocal search for the defect's structures."]}}